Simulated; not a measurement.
{"property": "migration barrier, by several methods", "host": "BN", "host_structure": "hexagonal", "defect": "interstitial H", "charge": -1, "unpaired_electrons": 0, "definition": "The highest point of the lowest path that was found on which the guest can travel without end in at least one direction, counted from the defect's lowest form (a form is a relaxed local minimum), at a fixed charge and spin. As for diffusion in equilibrium, the path needn't pass through that form, though a guest that starts there has to get out of it first. The guest may take a host atom's site while that atom stays beside it (within 3.3 Å for the lowest form, unless the path has a lower one, and about 4.7 Å on the way, or 0.3 Å more in the larger cell). It leaves out the energy to form the defect, and any trapping at others. That path is r²SCAN's, for travel within the (0 0 1) plane. A rough first look in r²SCAN tried the charges +1 and −1. This one was taken as the lowest of those over part of the gap. It needn't be the stable one at a given Fermi level.", "in_every_method": "The structures are r²SCAN's, in fixed supercells on the host's measured lattice (Wyckoff, Crystal Structures, volume 1, 1963), and the other methods' values are at those. A method shares the doubts of those that it builds on. There is no zero-point, thermal or spin–orbit term, and the two functionals have no added dispersion term. The values are for supercells with no spin polarisation, and a state with opposite moments on two parts of the defect can be lower. A charged cell has a uniform background, and no correction, which would nearly cancel in a barrier.", "check_against_measurements": "Only the two functionals were set against measurements of anything like this defect. The search can miss a lower form or path, which no later method would mend, and a measured barrier can include trapping or be along a harder direction.", "methods": [{"method": "r²SCAN", "program": "dft", "how": "Plane-wave PAW DFT, on the host's measured lattice (Wyckoff, Crystal Structures, volume 1, 1963), with the supercell fixed and all atoms free, but for one far atom in each layer, whose two coordinates along the layer were fixed to keep the layers in register. Forms were relaxed from many starts and joined by climbing-image elastic bands, in r²SCAN at 420 eV, in 128 sites with one mean-value k-point. The search then went on from its low forms and hops in 432 sites with the Γ point. In all it took 62 relaxations and 35 bands in r²SCAN. r²SCAN's barrier is from single points on the deciding structures, at 520 eV with one mean-value k-point. Those runs were made earlier, and aren't among the times below.", "known_error": "It missed 10 loosely measured barriers of interstitials, most in nitrides, by 0.43 eV on average (at worst 1.15 too low).", "barrier_eV": 0.35}, {"method": "HSE06", "program": "dft", "how": "r²SCAN's value, plus the change from r²SCAN to HSE06 in self-consistent single points, in 128 sites at 520 eV with one mean-value k-point.", "known_error": "With its own structures it did about as well as r²SCAN on those.", "barrier_eV": 0.39}, {"method": "RPA+ on r²SCAN's orbitals", "program": "dft", "how": "r²SCAN's value, plus the change from r²SCAN to exact exchange with random-phase correlation and a local short-range correction, evaluated once on r²SCAN's orbitals. That is for the whole cell of 128 sites at 500 eV, without the cores' correlation, at the one k-point (½, ½, 0).", "known_error": "It wasn't checked on this sort of defect, and was no nearer than r²SCAN to other guests' measured barriers. Another k-point moved its change by up to 0.24 eV in a test with a small gap, and by 0.03 or less in four others.", "barrier_eV": 0.44, "each_run_with_its_scf": ["15.7 minutes on 32 vCPUs, with 20 GiB", "16.0 minutes on 32 vCPUs, with 20 GiB"]}, {"method": "RPA+ on HSE06's orbitals", "program": "dft", "how": "HSE06's value, plus the change from HSE06 to exact exchange with random-phase correlation and a local short-range correction, evaluated once on HSE06's orbitals. That is for the whole cell of 128 sites at 500 eV, without the cores' correlation, at the one k-point (½, ½, 0).", "known_error": "It wasn't checked on this sort of defect, and was no nearer than r²SCAN to other guests' measured barriers. Other k-points moved its change by up to 0.05 eV in five hops in Si and Ge.", "barrier_eV": 0.44, "each_run_with_its_scf": ["17.4 minutes on 32 vCPUs, with 24 GiB", "17.1 minutes on 32 vCPUs, with 24 GiB"]}, {"method": "CCSD(T) embedded in RPA+", "program": "dft", "how": "The value in RPA+ on HSE06's orbitals, plus the change when coupled cluster with singles, doubles and perturbative triples replaces it for 50 electrons on and around 1 H, 10 B and 6 N, in the same cell and at the same k-point. It keeps about 8 to 11 virtual natural orbitals for each occupied one, with an MP2 correction for more. The rest of the crystal stays in RPA+.", "known_error": "It wasn't checked on this sort of defect, and was no nearer than r²SCAN to other guests' measured barriers. A larger region or more virtual orbitals moved it by up to 0.03 eV in five simple closed-shell hops.", "barrier_eV": 0.44, "each_run_with_its_scf_and_rpa": ["39.4 minutes on 32 vCPUs, with 31 GiB", "38.2 minutes on 32 vCPUs, with 31 GiB"]}], "warnings_in_those_runs": {"correlation_precision": "With these settings, the correlated method runs partly below double precision."}, "structures": {"about": "r²SCAN's places in the smaller cell, in Å, of the atoms near the change, at the minimum and then at the saddle, where like atoms are paired by nearness. The saddle needn't lie beside the minimum, so the arrows needn't show a single hop, and an atom's periodic image may be nearer to the guest than the place that is shown. A star marks CCSD(T)'s region.", "unit_cell_ang": [[2.504, 0.0, 0.0], [-1.252, 2.169, 0.0], [0.0, 0.0, 6.661]], "supercell_ang": [[10.016, 0.0, 0.0], [-5.008, 8.674, 0.0], [0.0, 0.0, 13.322]], "atoms": ["H* 0.00 0.00 0.00 → -0.60 0.36 -0.20", "B* -1.22 0.72 -2.04 → -1.10 0.65 -1.54", "B* 0.02 0.00 1.21 → -0.11 0.07 1.14", "N* 0.02 0.00 -2.23 → 0.09 -0.04 -2.15", "N* -1.23 2.16 -1.96 → -1.17 2.14 -1.70", "N* -2.48 0.00 -1.95 → -2.43 -0.03 -1.70", "N* -1.25 0.74 1.65 → -1.30 0.76 1.75", "N* 0.02 -1.47 1.64 → -0.03 -1.42 1.30", "N* 1.30 0.73 1.63 → 1.22 0.76 1.30", "B* 0.02 -1.44 -2.04 → 0.07 -1.47 -2.05", "B* 1.27 0.72 -2.05 → 1.32 0.69 -2.05", "B* 0.02 2.89 -1.93 → 0.06 2.86 -1.83", "B* -2.48 -1.45 -1.92 → -2.44 -1.46 -1.83", "B* -2.48 2.89 -1.89 → -2.42 2.85 -1.76", "B* -3.73 0.72 -1.89 → -3.67 0.69 -1.76", "B* -1.24 2.15 1.60 → -1.28 2.19 1.65", "B* -2.47 0.01 1.60 → -2.53 0.03 1.65", "N -1.23 -2.17 -1.96 → -1.19 -2.19 -1.92", "N 1.27 2.16 -1.96 → 1.31 2.14 -1.93", "N -3.73 2.17 -1.87 → -3.69 2.14 -1.76", "B -1.21 -2.17 1.60 → -1.26 -2.14 1.43", "B 1.28 2.15 1.59 → 1.23 2.18 1.43", "B 1.26 -2.17 1.60 → 1.21 -2.13 1.36", "B 2.51 0.01 1.59 → 2.46 0.03 1.36", "N 0.02 2.89 1.55 → -0.02 2.91 1.52", "N -2.48 -1.45 1.55 → -2.52 -1.42 1.53", "N 1.27 -2.17 -1.96 → 1.32 -2.21 -2.02", "N 2.52 0.00 -1.96 → 2.58 -0.03 -2.02", "N -1.23 0.72 -5.24 → -1.23 0.72 -5.20", "N 2.52 -1.45 1.55 → 2.48 -1.42 1.36"]}, "run_times": ["r²SCAN single point, in the DFT code, 2 runs (129 atoms): 8 to 12 s each on 16 vCPUs (AMD EPYC).", "HSE06 single point, in the DFT code, 2 runs (129 atoms): 37 to 42 s each on 16 vCPUs (AMD EPYC).", "RPA+ single point on r²SCAN's orbitals, in the DFT code, 2 runs (129 atoms): 942 to 962 s each on 32 vCPUs (AMD EPYC).", "RPA+ single point on HSE06's orbitals, in the DFT code, 2 runs (129 atoms): 1,031 to 1,048 s each on 32 vCPUs (AMD EPYC).", "CCSD(T) within RPA+ single point on HSE06's orbitals, in the DFT code, 2 runs (129 atoms): 2,293 to 2,364 s each on 32 vCPUs (AMD EPYC)."]}